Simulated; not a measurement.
{"material": "amorphous Si₈₉Al₁₁ oxide", "family": "silicate glasses and oxynitrides", "design": {"base": "Si", "second": "Al", "second_percent": 11, "third": null, "third_percent": 0, "fourth": null, "fourth_percent": 0, "nitrogen": 0}, "nominal_atomic_percent": {"Al": 3.74, "O": 66.04, "Si": 30.22}, "method": "One cell of this glass, which learned potentials quenched from the melt and DFT then relaxed. One cell's values scatter about the glass's. Springs kept the hot anions from pairing. So fast a quench leaves more disorder than a real glass has, and the composition may really crystallise or unmix. VASP then calculated the cells in r²SCAN+rVV10 at one k-point, without spin. A cell counts as relaxed if no force is over 0.15 eV/Å. A learned potential proposes how the ions follow a strain or a field, and directions in which it slides are pinned. That can leave one cell's modulus a fifth too high. The moduli are Voigt's averages, an upper bound. Neighbours are counted within 1.32 times the cation's usual distance to its three nearest anions, and their means are over the cations. The mean bond length averages each kind of bond's median. The formation energy is from the elements' crystals and molecules, whose runs had their own cutoff and k-meshes, with no correction. The electrons' responses are plain r²SCAN's. The spectrum is of independent electrons on a finer mesh, with the empty bands raised by HSE06's shift. Tauc's line is fitted where α is 30,000 to 200,000 per cm, and no gap is given where it ends well below the cells' lowest transitions. The index is at 633 nm, from ε∞ in a finite field, with that spectrum's dispersion.", "check_against_measurements": {"summary": "Against measurements on dense films and bulk glasses of oxides and oxynitrides, this method's mean error, and its root-mean-square error in a change, were: density 1% low and 5% (45 cases); Young's modulus 18% low and 21% (29 cases); index 1% high and 3% (34 cases); dielectric constant κ 3% low and 37% (76 cases); Tauc gap 13% low and 23% (31 cases, and 1 with no value). Over amorphous materials of all sorts, they were 1% high and 2% for 50 bond lengths, and 1% high and 13% for 53 coordination numbers. No formation energy or thermal conductivity was compared.", "properties": {"density": {"bar": "met", "least_change_taken_as_resolved": "12%"}, "Young's modulus": {"bar": "missed, with an error in a change of 21% (23% among films), against a bar of 11% and 64% for predicting no change", "least_change_taken_as_resolved": "26%"}, "refractive index": {"bar": "missed, with an error in a change of 4.1% among films, against a bar of 3.5% and 19% for predicting no change", "least_change_taken_as_resolved": "7%"}, "dielectric constant κ": {"bar": "missed, with an error in a change of 37% (45% among films), against a bar of 15% and 90% for predicting no change", "least_change_taken_as_resolved": "45%"}, "Tauc gap": {"bar": "missed, with an error in a change of 23%, against a bar of 9% and 39% for predicting no change", "least_change_taken_as_resolved": "26%"}, "mean bond length": {"bar": "missed, with an error in a change of 2.7% among films, against a bar of 2% and 22% for predicting no change", "least_change_taken_as_resolved": "4%"}, "mean coordination number": {"bar": "missed, with an error in a change of 13% (15% among films), against a bar of 10% and 69% for predicting no change", "least_change_taken_as_resolved": "17%"}}}, "atoms_in_the_cell": {"Al": 4, "O": 66, "Si": 30}, "density_g_per_cm3": 2.368, "youngs_modulus_gpa": 75.519, "mean_coordination": 4.0, "mean_bond_length_angstrom": 1.633, "formation_energy_ev_per_atom": -2.988, "static_dielectric_constant": 4.127, "refractive_index": 1.495, "tauc_gap_ev": 7.493, "bulk_modulus_gpa": 38.118, "shear_modulus_gpa": 32.279, "electronic_dielectric_constant": 2.212, "hse06_gap_between_levels_at_gamma_ev": 6.942, "failures": [], "structure_from_the_learned_potential": {"cubic_cell_side_angstrom": 11.234, "positions_angstrom": {"Al": [[10.361, 8.305, 7.712], [4.34, 9.457, 10.143], [8.508, 0.263, 2.775], [9.549, 5.994, 8.601]], "O": [[5.905, 9.661, 10.847], [3.98, 1.028, 0.48], [5.664, 1.788, 4.617], [1.273, 6.632, 3.153], [4.238, 3.784, 3.018], [6.376, 10.799, 6.689], [10.098, 4.855, 7.454], [6.581, 7.496, 9.415], [2.403, 10.665, 1.852], [6.411, 7.45, 6.718], [4.358, 6.729, 8.105], [3.187, 3.487, 0.719], [9.685, 7.846, 3.387], [3.108, 6.255, 1.352], [1.987, 9.72, 7.195], [0.415, 9.263, 2.47], [8.731, 0.486, 6.035], [6.863, 4.803, 0.412], [8.213, 9.075, 5.745], [4.198, 9.621, 5.772], [9.361, 2.421, 8.224], [3.794, 6.133, 3.932], [9.452, 1.356, 3.723], [3.037, 8.444, 2.815], [5.805, 2.759, 7.09], [1.338, 7.548, 11.044], [4.888, 2.547, 9.822], [9.005, 0.387, 9.99], [8.759, 5.382, 9.957], [7.022, 7.464, 0.763], [4.71, 0.1, 2.885], [1.526, 4.091, 2.935], [7.14, 10.848, 4.143], [1.901, 10.005, 4.511], [9.77, 9.848, 8.141], [8.877, 7.258, 7.475], [7.865, 2.903, 5.358], [8.397, 9.099, 10.322], [3.907, 7.914, 10.714], [10.379, 5.244, 3.784], [5.736, 4.45, 4.976], [1.922, 5.981, 7.697], [0.684, 3.09, 8.004], [2.349, 2.264, 9.912], [8.326, 2.856, 10.573], [0.106, 7.543, 6.547], [1.177, 0.587, 8.408], [8.248, 6.484, 4.973], [9.198, 10.098, 2.071], [3.961, 4.223, 8.092], [10.381, 2.65, 5.868], [2.668, 1.81, 2.659], [2.483, 7.642, 5.677], [10.965, 2.047, 10.215], [1.196, 5.305, 5.36], [2.887, 5.614, 10.058], [6.57, 4.285, 9.05], [8.405, 5.818, 2.323], [10.617, 7.336, 9.292], [10.926, 9.662, 10.419], [3.863, 0.227, 7.615], [7.08, 1.144, 2.261], [10.187, 7.836, 0.83], [5.027, 9.206, 8.268], [5.913, 5.835, 2.618], [2.919, 10.315, 9.711]], "Si": [[4.883, 10.35, 7.035], [6.965, 8.461, 10.711], [2.601, 9.243, 5.758], [6.066, 0.754, 3.437], [2.847, 6.859, 2.833], [5.309, 3.421, 8.502], [7.649, 10.588, 5.713], [3.261, 5.613, 8.491], [7.931, 7.524, 6.161], [7.043, 6.003, 1.481], [2.851, 3.372, 2.314], [0.759, 5.24, 3.801], [6.259, 3.001, 5.538], [9.129, 1.866, 5.207], [4.975, 5.053, 3.662], [2.807, 6.851, 11.105], [9.39, 1.939, 9.771], [3.474, 0.602, 1.962], [10.143, 8.796, 2.164], [1.897, 9.592, 2.931], [0.979, 2.01, 9.165], [10.442, 3.305, 7.353], [9.186, 6.334, 3.624], [11.092, 8.067, 10.738], [1.388, 6.609, 6.31], [5.646, 7.638, 8.128], [7.626, 4.312, 10.305], [2.449, 10.854, 8.286], [9.502, 10.119, 9.71], [3.636, 2.369, 10.853]]}}, "structure_relaxed_by_dft": {"cubic_cell_side_angstrom": 11.206, "positions_angstrom": {"Al": [[10.333, 8.295, 7.678], [4.327, 9.441, 10.128], [8.491, 0.267, 2.741], [9.531, 5.987, 8.581]], "O": [[5.887, 9.654, 10.832], [3.985, 1.01, 0.475], [5.653, 1.781, 4.597], [1.261, 6.613, 3.153], [4.235, 3.773, 3.02], [6.366, 10.779, 6.679], [10.078, 4.86, 7.422], [6.561, 7.483, 9.4], [2.386, 10.628, 1.833], [6.385, 7.435, 6.702], [4.333, 6.715, 8.083], [3.194, 3.47, 0.719], [9.646, 7.811, 3.374], [3.105, 6.228, 1.361], [1.976, 9.69, 7.19], [0.404, 9.226, 2.463], [8.733, 0.483, 6.018], [6.811, 4.808, 0.399], [8.199, 9.049, 5.724], [4.188, 9.604, 5.76], [9.346, 2.429, 8.197], [3.776, 6.112, 3.946], [9.436, 1.35, 3.695], [3.03, 8.423, 2.817], [5.804, 2.734, 7.07], [1.341, 7.513, 11.018], [4.893, 2.537, 9.793], [8.984, 0.397, 9.965], [8.741, 5.38, 9.938], [7.012, 7.461, 0.777], [4.698, 0.074, 2.88], [1.524, 4.074, 2.922], [7.131, 10.825, 4.129], [1.883, 9.983, 4.505], [9.743, 9.834, 8.113], [8.849, 7.244, 7.462], [7.863, 2.893, 5.341], [8.382, 9.082, 10.299], [3.905, 7.893, 10.688], [10.346, 5.213, 3.781], [5.736, 4.443, 4.975], [1.897, 5.968, 7.693], [0.698, 3.1, 7.988], [2.356, 2.252, 9.885], [8.286, 2.858, 10.545], [0.089, 7.527, 6.504], [1.148, 0.586, 8.394], [8.216, 6.451, 4.966], [9.161, 10.062, 2.044], [3.948, 4.204, 8.055], [10.383, 2.646, 5.843], [2.672, 1.792, 2.656], [2.478, 7.616, 5.669], [10.935, 2.07, 10.202], [1.195, 5.277, 5.351], [2.894, 5.581, 10.041], [6.551, 4.298, 9.01], [8.375, 5.776, 2.315], [10.6, 7.326, 9.255], [10.91, 9.644, 10.395], [3.841, 0.245, 7.601], [7.059, 1.145, 2.237], [10.159, 7.799, 0.817], [5.005, 9.193, 8.258], [5.884, 5.841, 2.618], [2.907, 10.301, 9.701]], "Si": [[4.868, 10.338, 7.025], [6.948, 8.453, 10.693], [2.591, 9.219, 5.749], [6.052, 0.746, 3.417], [2.839, 6.839, 2.838], [5.301, 3.411, 8.469], [7.639, 10.566, 5.699], [3.245, 5.591, 8.468], [7.906, 7.502, 6.147], [7.014, 5.995, 1.48], [2.852, 3.355, 2.312], [0.752, 5.214, 3.794], [6.257, 2.987, 5.521], [9.131, 1.859, 5.184], [4.965, 5.045, 3.668], [2.812, 6.822, 11.083], [9.362, 1.951, 9.748], [3.468, 0.581, 1.953], [10.106, 8.76, 2.15], [1.881, 9.566, 2.925], [0.976, 2.015, 9.15], [10.431, 3.31, 7.324], [9.151, 6.298, 3.617], [11.074, 8.045, 10.706], [1.376, 6.587, 6.296], [5.621, 7.623, 8.114], [7.595, 4.319, 10.275], [2.43, 10.834, 8.275], [9.484, 10.102, 9.686], [3.643, 2.354, 10.823]]}}, "run_times": ["melt and quench on the learned potential PET-MAD-S 1.6 (with VASP's single points, to correct its pressure), 6 runs (98 to 103 atoms): 4,663 to 6,775 s each on 4 vCPUs (AMD EPYC).", "r²SCAN+rVV10 relaxation in VASP, 6 runs (98 to 103 atoms): 237 to 446 s each on 16 vCPUs (AMD EPYC, Intel Xeon).", "r²SCAN response to a field in VASP, 4 runs (100 to 103 atoms): 1,268 to 1,413 s each on 16 vCPUs (AMD EPYC).", "r²SCAN+rVV10 force constants in VASP, 4 runs (100 to 103 atoms): 339 to 632 s each on 16 vCPUs (AMD EPYC, Intel Xeon).", "r²SCAN+rVV10 elastic constants in VASP, 6 runs (98 to 103 atoms): 578 to 935 s each on 16 vCPUs (AMD EPYC, Intel Xeon).", "HSE06 levels in VASP, 4 runs (100 to 103 atoms): 115 to 223 s each on 16 vCPUs (AMD EPYC).", "r²SCAN optical spectrum in VASP, 4 runs (100 to 103 atoms): 411 to 864 s each on 16 vCPUs (AMD EPYC, Intel Xeon).", "r²SCAN response to a field in VASP (again, by damped steps, as the Born charges had missed their sum rule), 3 runs (100 to 103 atoms): 1,485 to 2,668 s each on 16 vCPUs (AMD EPYC)."]}